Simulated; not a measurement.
{"formula": "Mg2AgGa3", "space_group": "Fmmm", "property": "orbital make-up of the electronic states", "method": {"name": "r²SCAN, with Löwdin's projections of the states", "program": "our DFT code", "known_error": "In our tests on 61 crystals, our DFT code and VASP agreed within 0.05 eV on a centre and 1 point on a share nine times in ten, but another choice of orbitals often changes a share by 10 to 60% of itself, and typically moves a centre by 0.1 eV, or by 0.3 for an early metal's d and 0.7 for a metal's p."}, "notes": ["Our DFT code projects the states on free atoms' orbitals, made orthogonal by Löwdin's method, and our own script averages over energy, so counts and shares are approximate.", "A shell's centre is the mean energy of the middle 80% of its filled states, over all its element's atoms, and its marks are the means around their 10% and 90% points. Its count includes its share of the bonds, so a formally empty shell has one too.", "Energies are from the Fermi level, and states are counted down to −12 eV, or −17 for Ga 4s and Ga 4p. A shell may have gaps between its marks, so its centre is a mean and needn't be a level. Weight in a distant band can pull a mark far out, and the centre too.", "Densities of states are of both spins, and are converged to about 5%, except beside narrow peaks and in dips. Those at the Fermi level are averaged over about 0.1 eV, so beside a steep edge they take in its tail.", "The rest of the states lies in shells that aren't named, such as most elements' outer s, or in no orbital, as between the atoms. Most metals' empty p shells aren't projected on, so their neighbours' counts and shares take in part of that weight."], "values": {"filled_shells": {"Ag 4d": {"electrons_per_atom": 9.8, "centre_eV": -5.73, "lower_mark_eV": -6.4, "upper_mark_eV": -4.7}, "Ga 4s": {"electrons_per_atom": 1.3, "centre_eV": -6.65, "lower_mark_eV": -9.8, "upper_mark_eV": -1.9}, "Ga 4p": {"electrons_per_atom": 2.7, "centre_eV": -3.52, "lower_mark_eV": -7.8, "upper_mark_eV": -0.7}}, "states_at_the_fermi_level_per_eV_per_atom": 0.32, "mean_states_per_eV_per_atom_in_ranges_from_the_fermi_level": {"−1.5 to 0 eV": 0.3, "−0.3 to 0 eV": 0.33, "0 to 0.3 eV": 0.29, "0 to 1.5 eV": 0.31}, "shares_at_the_fermi_level_percent": {"Ga 4p": 60, "Ga 4s": 15, "Ag 4d": 3, "the rest": 22}, "states_at_the_fermi_level_per_eV_per_atom_of_its_element": {"Ag 4d": 0.063, "Ga 4s": 0.093, "Ga 4p": 0.39}}, "structure": {"cell": {"a": 6.422, "b": 8.875, "c": 15.286}, "sites": [["Mg", "8f", 0.25, 0.25, 0.25], ["Mg", "8g", 0.2441, 0, 0], ["Ag", "8i", 0, 0, 0.1682], ["Ga", "8i", 0, 0, 0.3367], ["Ga", "16m", 0, 0.2485, 0.4171]], "relaxed_in": "r²SCAN", "starting_structure": "a calculated one from the Alexandria database"}, "ground_state": {"method": "r²SCAN", "program": "our DFT code", "energy_above_hull_meV_per_atom": 39, "magnetic_order": "none"}, "notes_on_the_results": {"notes": ["Within 1.5 eV of the Fermi level the density of states, per eV and atom and averaged over about 0.1 eV, is highest (0.37) at +1.45 eV. Within 1.5 eV of the Fermi level it is lowest (0.28) at −0.60 eV."]}, "run_times": {"this_property": ["Our DFT code, r²SCAN single point with density of states (12 atoms, 7×7×7 k-mesh, 13×13×13 k-mesh for the density of states): 50 s on 16 vCPUs (Intel Xeon)."]}}